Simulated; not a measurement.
{"formula": "NiRh2Zn3", "space_group": "P-3m1", "property": "orbital make-up of the electronic states", "method": {"name": "r²SCAN, with Löwdin's projections of the states", "program": "our DFT code", "known_error": "In our tests on 61 crystals, our DFT code and VASP agreed within 0.05 eV on a centre and 1 point on a share nine times in ten, but another choice of orbitals often changes a share by 10 to 60% of itself, and typically moves a centre by 0.1 eV, or by 0.3 for an early metal's d and 0.7 for a metal's p."}, "notes": ["Our DFT code projects the states on free atoms' orbitals, made orthogonal by Löwdin's method, and our own script averages over energy, so counts and shares are approximate.", "A shell's centre is the mean energy of the middle 80% of its filled states, over all its element's atoms, and its marks are the means around their 10% and 90% points. Its count includes its share of the bonds, so a formally empty shell has one too.", "In our tests against measurement (in arXiv:1505.05245 and arXiv:2007.11150), r²SCAN put the d states of Zn and Cd 1.6 to 3.2 eV too high.", "Energies are from the Fermi level, and states are counted down to −12 eV, or −17 for Zn 3d. A shell may have gaps between its marks, so its centre is a mean and needn't be a level. Weight in a distant band can pull a mark far out, and the centre too.", "Densities of states are of both spins, and are converged to about 5%, except beside narrow peaks and in dips. Those at the Fermi level are averaged over about 0.1 eV, so beside a steep edge they take in its tail.", "The rest of the states lies in shells that aren't named, such as most elements' outer s, or in no orbital, as between the atoms. Most metals' empty p shells aren't projected on, so their neighbours' counts and shares take in part of that weight."], "structure": {"cell": {"a": 4.165, "c": 10.204}, "sites": [["Ni", "2d", "1/3", "2/3", 0.1646], ["Rh", "1a", 0, 0, 0], ["Rh", "1b", 0, 0, 0.5], ["Rh", "2d", "1/3", "2/3", 0.6716], ["Zn", "2c", 0, 0, 0.2468], ["Zn", "2d", "1/3", "2/3", 0.4136], ["Zn", "2d", "1/3", "2/3", 0.918]], "relaxed_in": "r²SCAN", "starting_structure": "a calculated one from the Alexandria database"}, "values": {"filled_shells": {"Ni 3d": {"electrons_per_atom": 9.0, "centre_eV": -1.35, "lower_mark_eV": -2.9, "upper_mark_eV": -0.6}, "Rh 4d": {"electrons_per_atom": 8.8, "centre_eV": -2.15, "lower_mark_eV": -5.0, "upper_mark_eV": -0.6}, "Zn 3d": {"electrons_per_atom": 10.0, "centre_eV": -6.92, "lower_mark_eV": -7.3, "upper_mark_eV": -6.0}}, "states_at_the_fermi_level_per_eV_per_atom": 0.4, "mean_states_per_eV_per_atom_in_ranges_from_the_fermi_level": {"−1.5 to 0 eV": 1.45, "−0.3 to 0 eV": 0.43, "0 to 0.3 eV": 0.38, "0 to 1.5 eV": 0.3}, "shares_at_the_fermi_level_percent": {"Rh 4d": 53, "Ni 3d": 22, "Zn 3d": 2, "the rest": 23}, "states_at_the_fermi_level_per_eV_per_atom_of_its_element": {"Ni 3d": 0.53, "Rh 4d": 0.64, "Zn 3d": 0.016}}, "ground_state": {"method": "r²SCAN", "program": "our DFT code", "energy_above_hull_meV_per_atom": 0, "magnetic_order": "none"}, "notes_on_the_results": {"notes": ["Within 1.5 eV of the Fermi level the density of states, per eV and atom and averaged over about 0.1 eV, is highest (2.64) at −0.80 eV. It stays above half of that from −1.78 to −0.48 eV, which reaches beyond those 1.5 eV. Within 1.5 eV of the Fermi level it is lowest (0.15) at +0.70 eV."]}, "run_times": {"this_property": ["Our DFT code, r²SCAN single point with density of states (12 atoms, 400 k-points, 2,268-point k-mesh for the density of states): 28 s on 16 vCPUs (AMD EPYC)."]}}